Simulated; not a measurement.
{"formula": "Tl2BaPaF8", "space_group": "I-4m2", "property": "relaxed structure and formation energy", "method": {"name": "r²SCAN", "program": "dft", "known_error": "On compounds of Pa to Cm in our tests, with or without rVV10, it missed over 50 measured formation enthalpies by 0.07 to 0.08 eV per atom and 147 volumes by 2.2% on average. Its competing phases and elements may have used any of our builds. Put on one zero, their energies agreed within 0.13 meV per atom in nine of ten, but about one magnetic run in fifty ended in another state."}, "notes": ["A learned potential took the relaxation's first steps, and DFT finished it. No distortion of lower symmetry was looked for, except any that an order of spins or orbitals brings, so the crystal may be unstable against one.", "The values with spin–orbit coupling rest on a further run, with no atom moved and the spins started along c. All the others leave it out. With Pa to Cm we haven't tested the coupling's effect on the formation energy against measurement, and it can differ much between functionals and between programs.", "The hull is built from a list of measured and predicted phases of these elements, in the same method. Most of those were relaxed by a learned potential and then loosely by DFT, which in a few left the potential's cell as it was.", "In our tests the cohesive energies of Th to Cm missed by up to 1 eV per atom.", "Without spin–orbit coupling, which lowers free atoms of Tl, Pb, Bi and Po, the cohesive energy is too high.", "A label such as Tl1 counts that element's sites, in the structure's order.", "Our list of phases has no other structure of this formula, so none was compared.", "Few compounds of Pa have been made, so a missing competing phase is likelier than usual.", "A partly filled 5f shell has several states in r²SCAN, and a calculation can end in one that is up to 0.1 eV per atom above the lowest, with another gap and another ranking of the magnetic orders.", "The moments on protactinium are the spins alone, without the orbital moment, which opposes the spin and is usually as large or larger. The real moments on protactinium, and their order, may be quite different, or they may vanish.", "Protactinium has no stable isotope, so this crystal is radioactive.", "With spin–orbit coupling a gap in r²SCAN is usually too narrow, so it needn't be nearer the real one than the gap without.", "r²SCAN can choose the wrong magnetic order, or give one to a crystal that really has none."], "caution": "Some of these results are doubtful; see the notes after them.", "values": {"formation_energy_eV_per_atom": -3.416, "energy_above_hull_meV_per_atom": 42, "cohesive_energy_eV_per_atom": 5.05, "band_gap_eV": 0.86, "gap_is_direct": true, "least_direct_gap_eV": 0.86, "density_g_per_cm3": 6.73, "volume_Å3_per_atom": 19.12, "magnetic_order": "ferromagnetic", "kind_of_order_is_decided_in_this_method": false, "net_moment_μB_per_formula_unit": 1.0, "formation_energy_with_spin_orbit_eV_per_atom": -3.368, "band_gap_with_spin_orbit_eV": 0.0, "dimensions_of_bonding": 3, "is_polar": false, "nearest_neighbours_Å": {"Pa–F": 2.33, "Ba–F": 2.69, "Tl–F": 2.8}, "neighbours": {"Tl1": "8 F at 2.80 Å [distorted TlF₈ cube]", "Tl2": "8 F at 2.85 Å [distorted TlF₈ cube]", "Ba": "8 F at 2.69 Å [distorted BaF₈ cube]", "Pa": "8 F at 2.33 Å [PaF₈ cube]", "F": "1 Pa at 2.33 Å, 1 Ba at 2.69 Å and 2 Tl at 2.80 and 2.85 Å"}, "lowest_mixture_of_other_formulas": [{"formula": "Tl2PaF7", "space_group": "C2/c", "share_of_atoms": 0.556, "formation_energy_eV_per_atom": -3.287, "structure_is_from": "Alexandria"}, {"formula": "Ba3PaF10", "space_group": "Cmcm", "share_of_atoms": 0.389, "formation_energy_eV_per_atom": -4.198, "structure_is_by_analogy": true}, {"formula": "Tl", "share_of_atoms": 0.056}], "energy_above_that_mixture_meV_per_atom": 42}, "structure": {"cell": {"a": 6.231, "c": 11.817}, "sites": [["Tl", "2a", 0, 0, 0], ["Tl", "2c", 0, 0.5, 0.25], ["Ba", "2b", 0, 0, 0.5], ["Pa", "2d", 0, 0.5, 0.75], ["F", "16j", 0.2077, 0.2774, 0.6362]], "relaxed_in": "r²SCAN", "before_relaxation": {"source": "a calculated one from the Alexandria database", "space_group": "I-4m2", "cell": {"a": 6.306, "c": 11.971}, "sites": [["Tl", "2a", 0, 0, 0], ["Tl", "2c", 0, 0.5, 0.25], ["Ba", "2b", 0, 0, 0.5], ["Pa", "2d", 0, 0.5, 0.75], ["F", "16j", 0.2063, 0.2786, 0.6366]]}}, "notes_on_the_results": {"notes": ["The lowest orders that were compared lie within 1 meV per magnetic atom of each other, so in this method the crystal would order only below about 10 K, if at all, unless other pairs of spins couple more strongly.", "Through its 8 F, each Tl shares edges with 4 Tl, 4 Ba and 4 Pa. Through its 8 F, Ba shares edges with 8 Tl and 4 Pa. Through its 8 F, Pa shares edges with 8 Tl and 4 Ba.", "The formation energy is relative to hcp Tl, bcc Ba, tetragonal Pa and F₂ molecules.", "The magnetic order is undecided, since the lowest states are too close to rank with confidence.", "The band gap is direct, at Γ. Both edges of the gap belong to the majority spin. The valence bands are as high at the zone-boundary point k = (0.5, 0, 0.5), to within 0.01 eV. r²SCAN puts the filled 5f levels of protactinium too high and the empty ones too low, so the real gap may be much wider than r²SCAN's, as it was by 1.5 to 2 eV in our tests of three dioxides. Here k is in the reciprocal axes of the conventional cell.", "With spin–orbit coupling it has no gap, as the valence and conduction bands, of both spins together, touch."]}, "run_times": {"relaxation_and_ground_state": ["The learned potential PET-MAD, first guess at the structure, which DFT may not use (12 atoms): 15 s on 4 vCPUs (AMD EPYC).", "r²SCAN single point, 5 runs (12 atoms): from 13 s (75 k-points, light settings) to 51 s (6×6×6 k-mesh, spin-polarised) on 4 vCPUs (Intel Xeon), summing to 2.4 min.", "r²SCAN single point, 3 runs (24 atoms, 64 k-points, spin-polarised, light settings): 7 to 35 s each on 16 vCPUs, summing to 49 s.", "r²SCAN relaxation, 4 runs (spin-polarised): from 6 s (12 atoms, 200 k-points, 2 steps) to 48 s (24 atoms, 108 k-points, 2 steps) on 16 vCPUs, summing to 86 s.", "r²SCAN single point with band energies (12 atoms, 6×6×6 k-mesh, bands at 73 k-points, spin-polarised): 16 s on 16 vCPUs (AMD EPYC).", "r²SCAN single point with band energies, 2 runs (12 atoms, spin-polarised): 41 s (75 k-points, bands at 15 k-points) and 49 s (6×6×6 k-mesh, bands at 10 k-points) on 4 vCPUs (Intel Xeon).", "r²SCAN+SOC single point with band energies (12 atoms, 75 k-points, bands at 15 k-points): 1.7 min on 16 vCPUs (Intel Xeon).", "Together these used 84 vCPU-minutes."]}}